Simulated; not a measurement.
{"formula": "MoIn4", "space_group": "Im-3m", "property": "orbital make-up of the electronic states", "method": {"name": "r²SCAN, with Löwdin's projections of the states", "program": "our DFT code", "known_error": "In our tests on 61 crystals, our DFT code and VASP agreed within 0.05 eV on a centre and 1 point on a share nine times in ten, but another choice of orbitals often changes a share by 10 to 60% of itself, and typically moves a centre by 0.1 eV, or by 0.3 for an early metal's d and 0.7 for a metal's p."}, "notes": ["Our DFT code projects the states on free atoms' orbitals, made orthogonal by Löwdin's method, and our own script averages over energy, so counts and shares are approximate.", "A shell's centre is the mean energy of the middle 80% of its filled states, over all its element's atoms, and its marks are the means around their 10% and 90% points. Its count includes its share of the bonds, so a formally empty shell has one too.", "Energies are from the Fermi level, and states are counted down to −17 eV. A shell may have gaps between its marks, so its centre is a mean and needn't be a level. Weight in a distant band can pull a mark far out, and the centre too.", "Densities of states are of both spins, and are converged to about 5%, except beside narrow peaks and in dips. Those at the Fermi level are averaged over about 0.1 eV, so beside a steep edge they take in its tail.", "The rest of the states lies in shells that aren't named, such as most elements' outer s, or in no orbital, as between the atoms. Most metals' empty p shells aren't projected on, so their neighbours' counts and shares take in part of that weight.", "These states are calculated without spin–orbit coupling, which would split In 5p."], "values": {"filled_shells": {"Mo 4d": {"electrons_per_atom": 5.7, "centre_eV": -1.36, "lower_mark_eV": -3.9, "upper_mark_eV": -0.5}, "In 5s": {"electrons_per_atom": 1.1, "centre_eV": -5.02, "lower_mark_eV": -7.5, "upper_mark_eV": -2.3}, "In 5p": {"electrons_per_atom": 1.8, "centre_eV": -2.45, "lower_mark_eV": -6.4, "upper_mark_eV": -0.6}}, "states_at_the_fermi_level_per_eV_per_atom": 0.067, "mean_states_per_eV_per_atom_in_ranges_from_the_fermi_level": {"−1.5 to 0 eV": 0.99, "−0.3 to 0 eV": 0.2, "0 to 0.3 eV": 0.036, "0 to 1.5 eV": 0.19}, "shares_at_the_fermi_level_percent": {"Mo 4d": 55, "In 5p": 40, "In 5s": 2, "the rest": 3}, "states_at_the_fermi_level_per_eV_per_atom_of_its_element": {"Mo 4d": 0.19, "In 5s": 0.002, "In 5p": 0.034}}, "structure": {"cell": {"a": 6.358}, "sites": [["Mo", "2a", 0, 0, 0], ["In", "8c", 0.25, 0.25, 0.25]], "relaxed_in": "r²SCAN", "starting_structure": "a calculated one from the Alexandria database"}, "ground_state": {"method": "r²SCAN", "program": "our DFT code", "energy_above_hull_meV_per_atom": 0, "magnetic_order": "none"}, "notes_on_the_results": {"notes": ["Within 1.5 eV of the Fermi level the density of states, per eV and atom and averaged over about 0.1 eV, is highest (1.53) at −1.05 eV. It stays above half of that from −1.48 to −0.38 eV. Within 1.5 eV of the Fermi level it is lowest (0.032) at +0.15 eV."]}, "run_times": {"this_property": ["Our DFT code, r²SCAN single point with density of states (5 atoms, 8×8×8 k-mesh, 15×15×15 k-mesh for the density of states): 15 s on 4 vCPUs (AMD EPYC)."]}}